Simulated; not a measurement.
{"film": "amorphous In–Ga–Zn oxide (In:Ga:Zn = 3:1:1)", "defect": "an oxygen vacancy", "method": "Plane-wave PAW DFT in VASP 6.6.1, with the potentials In_d, Ga_d_GW, Zn, O and H, at 450 eV, in a periodic amorphous cell of about 72 metal atoms, made self-consistent at the one k-point (¼, ¼, ¼). Each run begins with a rough one in PBEsol, which in a charged cell gives a BRMIX warning, as it starts from neutral atoms. Every run is a single point at a structure that r²SCAN relaxed in our DFT code, in a cell that a learned potential had quenched. A defect's structure is a minimum from a search about one site. It needn't be the lowest there, nor its charge the stable one. The cell has one defect for about 100 O, and a uniform background cancels any charge. Its O are matched to the perfect film's by the least movement, which also names any vacant site, and a distance from the defect is from the nearest of that site and its H. r²SCAN and LAK are meta-GGAs, and HSE06 is a screened hybrid. A shift is a core electron's binding energy, as XPS sees it, less its element's mean in the perfect cell. An initial-state shift has no hole, and is that of the depth of r²SCAN's 1s level, for the metals too. A shift with the hole comes from the cost in total energy of taking an electron from one atom's O 1s, In 3d, Ga 2p or Zn 2p shell and out of the cell, while the valence electrons relax, without spin, and the atoms and the other core electrons are held. That cost less the 1s level's depth is set against its mean over eight O, or two atoms of that metal, drawn at random from the perfect cell, and the difference is added to the initial-state shift. A defect's cell is aligned with the perfect one on the levels of the half of the atoms that lie furthest from the defect. The atoms described are any hydroxyl's O, the nearest metal to any H on metal and, where electrons are trapped, the nearby metal or pair of metals whose spheres gain most s electrons in r²SCAN. Beside an H, those must also match the metals that hold the electrons in our DFT code. If that leaves no O or no metal, the most changed one is added, which is that within 4 Å whose 1s level the defect moves most, up or down. In, Ga and Zn count as bonded to O within 2.65, 2.35 and 2.5 Å, and to H within 2.45, 2.2 and 2.25, and H to O within 1.3.", "film's_making": "The film is modelled by 8 cubic, periodic and stoichiometric cells of 168 atoms, with no surface and no hydrogen of their own. A learned potential cooled each from a melt, at 10 K/ps from 1,900 to 700 K, at no pressure. r²SCAN relaxed the cells to zero pressure, though a cube keeps a shear stress of about 1 GPa, and aged them: it put a vacancy (neutral, and +2) or a proton at each O, or a hydride beside each metal atom, relaxed, undid that and relaxed again, and kept any form that was over 0.04 eV lower with no O–O or metal–metal bond. A wider search can still find lower ones. A sputtered or ALD film isn't made so, and its structure may differ.", "known_errors": "An initial-state shift can have the wrong sign beside a defect: in our first 450 or so defects, r²SCAN's hole added 0.4 to 1.0 eV at a hydroxyl, and took 0.3 to 1.0 eV from a metal with trapped electrons, 0.2 ± 0.1 from a hydride's metal and 0.1 ± 0.2 from an O beside a vacancy. Beside a charged defect that was alone, with no free carriers, the shifts would be roughly 0.2 eV higher for each positive charge and lower for each negative one, which can be 100% of them, and that isn't added. The few drawn atoms leave the zero of the shifts with a hole unsure by about 0.04 eV, or 8% of a shift of 0.5 eV. In five defects' cells, a cutoff of 600 eV or four k-points moved r²SCAN's shifts by at most 0.01 eV, or 2% of their mean size. Between gases, such shifts were within about 5% of those of PySCF with all electrons, though each metal had only two or three gases. No larger cell was tried, and no second code has repeated a film.", "lab_check": "Against hydroxyls' measured O 1s shifts in eight crystalline hydroxides and oxyhydroxides, r²SCAN's were 14% (0.16 eV) off on average, mostly too small, which passes our bar of 25%. LAK's and HSE06's were 12% off. In amorphous InGaZnO₄, ZnGa₂O₄ and ZnAl₂O₄, seven separations of O 1s from a metal's line, less the same in that metal's own oxide, were 92% (0.23 eV) off in r²SCAN, which misses that bar, though the sources themselves scatter by 0.1 to 0.3 eV. The shifts of metal–metal bonds in GaSe and InSe had the right sign and were 33% too small, but are too few for a test. No shift at a vacancy or a hydride was checked.", "series": "XPS shifts: oxygen vacancies in amorphous In–Ga–Zn oxide (In:Ga:Zn = 3:1:1)", "cell": {"name": "cell 4, site 144", "atoms_with_no_defect": "In42 Ga14 Zn14 O98", "side_Å": 13.01, "film's_density_g/cm³": 6.27}, "charge": "+2", "metals_about_the_vacant_site_in_the_perfect_film": "InZn3", "atoms_within_4_Å_of_the_defect_or_described_below,_by_their_numbers_in_this_cell,_xyz_in_Å": "the vacant site: 0.00 0.00 0.00; Zn 56: 1.80 -0.21 1.27; Zn 57: -0.64 -1.02 -2.30; O 125: 2.62 0.43 -0.30; O 154: -1.35 -1.99 1.17; In 23: -1.47 0.02 2.24; O 117: 0.00 2.27 -1.43; O 92: 0.53 0.27 2.62; Zn 65: 1.66 2.15 -0.40; O 139: 1.01 -0.39 -2.95; O 80: -1.62 2.10 1.72; Zn 64: 2.58 -0.98 -1.80; O 103: -2.53 -0.75 -2.14; O 126: 2.14 -2.03 1.77; Zn 68: 0.96 1.58 -2.96; O 97: 1.52 2.93 1.37; O 102: -0.74 -2.97 -2.13; In 9: 0.33 -3.04 2.17; Ga 47: -3.85 -0.25 -0.99", "atoms": [{"line": "O 1s of atom 139", "is": "the most changed O within 4 Å", "neighbours_(and_how_many_O_each_metal_has)": "Zn at 1.89 Å (3 O), Zn at 1.97 Å (4 O), Zn at 2.04 Å (4 O), Zn at 2.12 Å (4 O)", "from_the_defect_Å": 3.14, "in_the_perfect_film": "Zn at 1.96 Å (4 O), Zn at 2.01 Å (4 O), Zn at 2.03 Å (4 O), Zn at 2.05 Å (4 O)", "moved_from_there_Å": 0.06, "initial-state_shift_in_r²SCAN_eV": 0.88, "of_which_the_change_from_the_perfect_film_eV": 0.51, "shift_with_the_hole_eV": {"r²SCAN": 0.81, "LAK": 0.76, "HSE06": 0.78}}, {"line": "Zn 2p of atom 57", "is": "the most changed metal within 4 Å", "neighbours": "O at 1.89, 1.91 and 1.97 Å; nearest metal In at 2.92 Å", "from_the_defect_Å": 2.59, "in_the_perfect_film": "O at 1.96, 2.03, 2.03 and 2.04 Å; nearest metal Zn at 3.12 Å", "moved_from_there_Å": 0.64, "initial-state_shift_in_r²SCAN_eV": 1.1, "of_which_the_change_from_the_perfect_film_eV": 1.0, "shift_with_the_hole_eV": {"r²SCAN": 0.99, "LAK": 0.97, "HSE06": 1.05}}], "other_atoms_within_4_Å": {"columns": "the atom (and its neighbours), its distance from the defect in Å, its initial-state shift in r²SCAN, and the change in that from the perfect film, in eV", "rows": ["Zn 56 (4 O, was 5 O) 2.21 0.34 0.29", "O 125 (InZn3) 2.67 0.15 0.33", "O 154 (In4) 2.67 0.51 0.15", "In 23 (5 O) 2.68 0.65 0.21", "O 117 (GaZn2) 2.68 -0.03 0.18", "O 92 (In2Zn2) 2.69 0.06 0.25", "Zn 65 (4 O) 2.74 0.15 0.01", "O 80 (In4) 3.16 0.05 -0.12", "Zn 64 (4 O) 3.30 0.03 0.05", "O 103 (InGaZn) 3.39 0.49 0.26", "O 126 (In2GaZn) 3.44 0.24 -0.15", "Zn 68 (4 O) 3.49 0.23 0.33", "O 97 (In2Zn2) 3.58 0.09 0.06", "O 102 (In3Zn) 3.73 -0.05 -0.02", "In 9 (5 O) 3.75 0.06 -0.11", "Ga 47 (4 O) 3.99 -0.03 -0.15"]}, "initial-state_shifts_in_r²SCAN_of_the_cell's_97_O": {"mean_change_from_the_perfect_film_of_the_10_within_4_Å_eV": 0.15, "greatest_eV": {"here": 0.89, "at_the_same_sites_in_the_perfect_film": 0.81}, "number_over_+0.8_eV": {"here": 3, "at_the_same_sites_in_the_perfect_film": 1}}, "rough_addition_to_the_shifts_beside_the_defect_if_it_were_alone,_with_no_background_or_free_carriers,_as_a_point_charge_in_the_film's_calculated_static_permittivity_eV": 0.37, "mean_seconds_for_one_hole_on_16_vCPUs,_with_the_last_two_starting_from_r²SCAN's_orbitals": {"the start in PBEsol": 267, "r²SCAN": 438, "LAK": 502, "HSE06": 2538}, "run_times": ["r²SCAN ground state, with core levels and field gradients, in VASP, 2 runs (167 to 168 atoms): 731 to 842 s each on 16 vCPUs (AMD EPYC, Intel Xeon).", "single points with a core hole in r²SCAN, then LAK, then HSE06, in VASP, 2 runs (167 atoms): 3,631 to 3,861 s each on 16 vCPUs (AMD EPYC, Intel Xeon).", "LAK ground state, with core levels and field gradients, in VASP (167 atoms): 853 s on 16 vCPUs (AMD EPYC).", "HSE06 ground state, with core levels and field gradients, in VASP (167 atoms): 2,603 s on 16 vCPUs (Intel Xeon)."]}